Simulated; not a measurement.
{"formula": "Ba3MnNb2O9", "space_group": "P-3m1", "property": "relaxed structure and formation energy", "method": {"name": "r²SCAN+U (U = 1.7 eV on Mn)", "program": "dft", "known_error": "On oxides and halides with a U in our tests, it missed measured formation enthalpies by 0.03 eV per atom and volumes by 1% on average. Its competing phases and elements may have used any of our builds. Put on one zero, their energies agreed within 0.13 meV per atom in nine of ten, but about one magnetic run in fifty ended in another state."}, "notes": ["A learned potential took the relaxation's first steps, and DFT finished it. No distortion of lower symmetry was looked for, except any that an order of spins or orbitals brings, so the crystal may be unstable against one.", "The hull is built from a list of measured and predicted phases of these elements, in the same method. Most of those were relaxed by a learned potential and then loosely by DFT, which in a few left the potential's cell as it was.", "The energies of the metals with a U, and of O₂, F₂ and Cl₂, each have a shift that is fitted to measured formation enthalpies.", "A label such as Ba1 counts that element's sites, in the structure's order.", "The formation energy is relative to bcc Ba, Mn's fitted energy, bcc Nb and O₂'s fitted energy.", "Our list of phases has no other structure of this formula, so none was compared.", "Its gap is called direct or indirect in the zone of the magnetic cell, which is twice as large as the crystal's primitive cell and folds its bands.", "In our tests on oxides of divalent Mn or Ni, the gap in r²SCAN with a U was mostly too narrow, by up to 1.8 eV.", "r²SCAN+U can choose the wrong magnetic order, or give one to a crystal that really has none."], "structure": {"cell": {"a": 5.831, "c": 7.169}, "sites": [["Ba", "1a", 0, 0, 0], ["Ba", "2d", "1/3", "2/3", 0.3339], ["Mn", "1b", 0, 0, 0.5], ["Nb", "2d", "1/3", "2/3", 0.8252], ["O", "3e", 0.5, 0, 0], ["O", "6i", 0.1739, 0.8261, 0.6791]], "relaxed_in": "r²SCAN+U (U = 1.7 eV on Mn)", "before_relaxation": {"source": "a measured one from the Crystallography Open Database", "space_group": "P-3m1", "cell": {"a": 5.812, "c": 7.144}, "sites": [["Ba", "1a", 0, 0, 0], ["Ba", "2d", "1/3", "2/3", 0.3341], ["Mn", "1b", 0, 0, 0.5], ["Nb", "2d", "1/3", "2/3", 0.826], ["O", "3e", 0.5, 0, 0], ["O", "6i", 0.1732, 0.8268, 0.6784]]}}, "values": {"formation_energy_eV_per_atom": -3.163, "energy_above_hull_meV_per_atom": 0, "band_gap_eV": 2.03, "gap_is_direct": false, "least_direct_gap_eV": 2.14, "density_g_per_cm3": 6.27, "volume_Å3_per_atom": 14.07, "magnetic_order": "antiferromagnetic", "kind_of_order_is_decided_in_this_method": true, "net_moment_μB_per_formula_unit": 0.0, "dimensions_of_bonding": 3, "is_polar": false, "nearest_neighbours_Å": {"Nb–O": 1.92, "Mn–O": 2.18, "Ba–O": 2.89}, "neighbours": {"Ba1": "12 O (6 at 2.89 and 6 at 2.92 Å) [BaO₁₂ cuboctahedron]", "Ba2": "12 O (6 at 2.92, 3 at 2.93 and 3 at 2.95 Å) [BaO₁₂ cuboctahedron]", "Mn": "6 O at 2.18 Å [MnO₆ octahedron]", "Nb": "6 O (3 at 1.92 and 3 at 2.10 Å) [NbO₆ octahedron]", "O1": "2 Nb at 2.10 Å (180° apart) and 4 Ba (2 at 2.92 and 2 at 2.93 Å)", "O2": "1 Nb at 1.92 Å, 1 Mn at 2.18 Å (Nb–O–Mn 177°) and 4 Ba (1 at 2.89, 2 at 2.92 and 1 at 2.95 Å)"}, "shortest_distances_of_other_pairs_Å": {"Ba–Nb": 3.52, "Ba–Mn": 3.57}, "lowest_mixture_of_other_formulas": [{"formula": "Ba5Nb4O15", "space_group": "P-3m1", "share_of_atoms": 0.8, "formation_energy_eV_per_atom": -3.303, "structure_is_from": "the Materials Project"}, {"formula": "BaMn2O3", "space_group": "Immm", "share_of_atoms": 0.2, "formation_energy_eV_per_atom": -2.311, "structure_is_from": "the Materials Project"}], "energy_above_that_mixture_meV_per_atom": -59}, "measured": ["Measured at an unlisted temperature: a = 5.812 Å and c = 7.144 Å (Liu et al., Journal of Solid State Chemistry 178, 3389, 2005; COD 1528696). The relaxed volume is 1.0% larger. In the measured cell, the relaxed fractional coordinates put every atom within 0.01 Å of its measured place.", "The measured magnetic order is antiferromagnetic, in a 120° pattern, canted out of the plane, at 1.5 K, by neutron diffraction, on a powder (Lee et al., Physical Review B, 2014).", "The measured Néel temperature is 3.4 K, the upper of two close transitions, from susceptibility and heat capacity, on a polycrystal (Lee et al., Physical Review B, 2014).", "A real order can be non-collinear, or repeat over a longer distance than any of the few arrangements that are calculated.", "Measured: density 6.337 g/cm³ (perovskite, theoretical density from lattice constants).", "Measured: saturation moment per atom 0.3267 μB (polycrystal, in a saturating field, 1.5 K, dc magnetization up to 35 T).", "Measured: volume 13.93 Å³/atom (diffraction)."], "notes_on_the_results": {"notes": ["Through its 12 O, Ba1 shares faces with 6 Ba, 2 Mn and 6 Nb, and corners with 12 Ba. Through its 12 O, Ba2 shares faces with 6 Ba, 3 Mn and 5 Nb, and corners with 12 Ba. Through its 6 O, Mn shares faces with 8 Ba, and corners with 6 Nb. Through its 6 O, Nb shares faces with 8 Ba, and corners with 3 Mn and 3 Nb (Nb–O–Nb 180°).", "The relaxed crystal is itself among the listed phases, and the Materials Project or the COD lists a sample in its space group.", "Occupations of the d shells' natural orbitals, out of 1 for each spin, with U = 1.7 eV on Mn: Mn, majority 0.99 × 5 and minority 0.09 × 2, 0.03 × 3."]}, "run_times": {"relaxation_and_ground_state": ["r²SCAN+U single point, 3 runs (spin-polarised): from 11 s (15 atoms, 4×4×4 k-mesh, light settings) to 22 s (30 atoms, 32 k-points, light settings) on 4 vCPUs (AMD EPYC), summing to 46 s.", "r²SCAN+U single point, 5 runs (spin-polarised): from 10 s (15 atoms, 243 k-points) to 37 s (30 atoms, 144 k-points) on 16 vCPUs (AMD EPYC), summing to 82 s.", "r²SCAN+U relaxation (15 atoms, 4×4×4 k-mesh, spin-polarised, 6 steps): 11 s on 16 vCPUs (AMD EPYC).", "r²SCAN+U single point with band energies, 2 runs (30 atoms, 144 k-points, spin-polarised): 44 s (bands at 27 k-points) and 60 s (bands at 72 k-points) on 16 vCPUs (AMD EPYC).", "Together these used 56 vCPU-minutes."]}}